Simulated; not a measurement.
{"fragment": "cyclo[CCCH2CCHCHCHCH]", "formula": "C8H6", "face": "IrAl(110)", "about": "Part of a network of reactions for the thermal atomic layer deposition of IrAl on itself. The slab was cut from the crystal at rev-vdW-DF2's lattice (a = 3.006 Å), and is 6.5 Å thick, with its lowest 50% of atoms held and Al and Ir outermost. In rev-vdW-DF2 it had the lowest surface energy, by only 1 to 3%, of 8 endings of 5 low-index faces that aren't polar, each in its smallest cell, at chemical potentials midway between those of the film's equilibria with its two neighbouring solids. In rev-vdW-DF2's tests of this slab with Cl, CO and an adatom, a finer k-mesh than the energies' moved an energy of adsorption by up to 0.04 eV (2.2%), a wider cell (where the site was the same) by 0.02 eV (1.0%), and more held layers by 0.08 eV (4.1%), where the percentages are of those energies' mean size.", "method": "Plane-wave PAW DFT. rev-vdW-DF2 made the structures and vibrations, from starts that learned potentials proposed, and r²SCAN+rVV10, optB88-vdW and RPBE are single points on those structures. optB88-vdW is close kin to rev-vdW-DF2, so their agreement shows little, and RPBE has no dispersion, so it binds large fragments too weakly. A star marks what is adsorbed. Each fragment is alone in its cell on a clean face, where a film that grows is crowded and rough. Energies are electronic, with no zero-point energy unless they say so. The slab is Al32Ir32, with its lowest 32 atoms held, in a cell of 1.02 nm² by 22.5 Å, with a dipole correction. Its k-mesh is 2×2 shifted for structures and 3×3 for energies, which are extrapolated from a Gaussian smearing of 0.2 eV. Each energy had a search for lower electronic states. rev-vdW-DF2's also tested for a magnet, and the other methods have spin only where it found one. Free molecules and solids were relaxed in rev-vdW-DF2 too, in cells and meshes of their own, and each method has one cutoff for them and the slab. Atoms count as bonded within 1.22 times the sum of their covalent radii plus 0.1 Å, and hollows of different stacking aren't told apart. Wavenumbers are with the slab held still, so by the reduced mass the stretch of a bond to one of its atoms is too low, by up to about half where that atom is much the lighter.", "search": "The learned potential PET-MAD relaxed 112 starts, which were made by docking it at random sites. It then tried 96 changes to the lowest. Another learned potential relaxed 144 more starts. DFT relaxed 5 of the proposed structures.", "known_errors": ["Against 9 binding energies of H, O and small molecules on Ru, Rh and Ir, derived from measurements, the mean absolute error was 0.33 eV (29% of the mean size) in rev-vdW-DF2, 0.49 (43%) in r²SCAN+rVV10, 0.33 (29%) in optB88-vdW and 0.29 (25%) in RPBE. In rev-vdW-DF2, all of them were too strong. RPBE's error is mostly that of NH₃ and two alkanes, which it binds too weakly or not at all. In rev-vdW-DF2, 7 differences between them of over 0.2 eV (0.61 on average) were 25% off, and 100% had the right sign. So rev-vdW-DF2 missed our pass mark (0.2 eV and 25%, with differences under 50% off and 85% right in sign). Trends between faces are barely tested. No measured case had a halogen, a precursor or a large ligand, or was on Mo or a compound.", "A random 75 early fragments were searched again, about three times as hard and from another seed. In rev-vdW-DF2 that found a state over 0.1 eV lower (3% of a mean formation energy) in 6 of them, by at most 0.8 eV. The larger ones among them had had about 50 to 65 starts on PET-MAD, where later ones have 112."], "first_starts_that_became_something_else_on_PET-MAD": {"[C]1[C][CH2][C]2[CH][CH]2[CH][CH]1*": 3, "[C]1[CH][CH][CH][CH][C]2[CH2][C]12*": 3, "cyclo[CCCH2CCCHCHCH]* + H*": 3, "[C]1[C][CH]2[CH][CH][CH][C]2[CH2]1*": 2, "others": 3}, "formation_energy_eV": {"reaction": "8 CH4(g) → cyclo[CCCH2CCHCHCHCH]* + 13 H2(g)", "rev-vdW-DF2": 9.56, "r²SCAN+rVV10": 10.59, "optB88-vdW": 9.71, "RPBE": 12.16, "range": "2.60 eV, 25% of their mean size (1.03 eV without RPBE)", "signs": "agree"}, "in_rev-vdW-DF2": {"bonded": "C to 1 Al and 1 Ir (×2); C to 1 Ir (×3)", "bonds_to_the_slab_Å": {"C1–Ir(s)": [2.08], "C1–Al(s)": [2.29], "C2–Al(s)": [2.13], "C2–Ir(s)": [2.16], "C6–Ir(s)": [1.98], "C7–Ir(s)": [2.26], "C9–Ir(s)": [2.32]}, "own_bonds_Å": {"C1–C2": 1.38, "C2–C3": 1.55, "C3–C6": 1.52, "C6–C7": 1.48, "C7–C9": 1.43, "C9–C11": 1.46, "C1–C13": 1.45, "C11–C13": 1.36}, "bader_charge_e": -1.04, "bader_charges_e": {"C1": -0.31, "C2": -0.44, "C3": 0.04, "C6": -0.24, "C7": -0.09, "C9": -0.08, "C11": -0.06, "C13": -0.05}, "work_function_eV": {"clean": 5.22, "with_it": 4.28}, "d_band_centre_of_the_bonded_atoms_when_clean_eV": -1.69, "largest_move_of_a_slab_atom_Å": 0.28, "wavenumbers_cm-1": "127 142 180 224 276 295 327 354 372 425 472 547 561 616 658 744 783 824 836 855 892 918 950 982 1008 1095 1134 1176 1202 1240 1334 1368 1408 1415 1434 1555 2917 2957 2968 3032 3043 3055", "poses_and_their_eV_above_it_on_the_structures_mesh": [["C to 2 Al and 1 Ir; C to 1 Al and 1 Ir; C to 1 Ir (×3)", -0.01], ["C to 1 Al and 1 Ir (×2); C to 1 Ir (×3)", 0.0], ["C to 2 Al and 1 Ir; C to 1 Al and 1 Ir; C to 1 Ir (×4); C to 1 Al", 0.03], ["C to 2 Al and 1 Ir (×2); C to 1 Ir", 0.05], ["C to 2 Al and 1 Ir (×2); C to 1 Al and 1 Ir (×2); C to 1 Ir", 0.27]], "structure_Å": "C1 0.00 0.00 1.52; C2 -1.00 -0.96 1.49; C3 -2.25 -0.79 2.39; H4 -2.78 -1.74 2.52; H5 -1.95 -0.40 3.39; C6 -3.11 0.23 1.65; C7 -3.00 1.67 1.96; H8 -3.96 2.11 2.27; C9 -1.87 2.50 2.24; H10 -2.16 3.49 2.59; C11 -0.53 2.16 2.71; H12 -0.08 2.95 3.32; C13 0.25 1.06 2.48; H14 1.25 1.05 2.93; Al(s) -1.42 0.15 -0.27; Ir(s) 1.22 0.00 -0.17; Ir(s) -0.57 -2.30 -0.15; Ir(s) -4.03 0.07 -0.10; Ir(s) -2.37 2.56 -0.02"}, "run_times": ["a search for a fragment's poses with the learned potential PET-MAD (78 atoms): 459 s on 16 vCPUs (AMD EPYC).", "relaxations with a learned potential, and not DFT (78 atoms): 25 s on one shared H100.", "rev-vdW-DF2 relaxation of a slab, 6 runs (64 to 78 atoms): 18 to 172 s each on 16 vCPUs (AMD EPYC, Intel Xeon).", "rev-vdW-DF2 single point on a slab, with a search for lower electronic states, 4 runs (64 to 78 atoms): 18 to 187 s each on 16 vCPUs (AMD EPYC).", "r²SCAN+rVV10 single point on a slab, with a search for lower electronic states, 2 runs (64 to 78 atoms): 67 to 78 s each on 16 vCPUs (AMD EPYC).", "optB88-vdW single point on a slab, with a search for lower electronic states, 2 runs (64 to 78 atoms): 24 to 71 s each on 16 vCPUs (AMD EPYC, Intel Xeon).", "RPBE single point on a slab, with a search for lower electronic states, 2 runs (64 to 78 atoms): 18 to 54 s each on 16 vCPUs (AMD EPYC, Intel Xeon).", "rev-vdW-DF2 force constants of an adsorbate by finite differences in the DFT code, 3 runs (78 atoms): 274 to 336 s each on 16 vCPUs (AMD EPYC)."]}